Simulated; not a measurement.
{"formula": "ErPdZn", "space_group": "P-62m", "property": "orbital make-up of the electronic states", "method": {"name": "r²SCAN, with Löwdin's projections of the states", "program": "our DFT code", "known_error": "In our tests on 61 crystals, our DFT code and VASP agreed within 0.05 eV on a centre and 1 point on a share nine times in ten, but another choice of orbitals often changes a share by 10 to 60% of itself, and typically moves a centre by 0.1 eV, or by 0.3 for an early metal's d and 0.7 for a metal's p."}, "notes": ["Our DFT code projects the states on free atoms' orbitals, made orthogonal by Löwdin's method, and our own script averages over energy, so counts and shares are approximate.", "A shell's centre is the mean energy of the middle 80% of its filled states, over all its element's atoms, and its marks are the means around their 10% and 90% points. Its count includes its share of the bonds, so a formally empty shell has one too.", "In our tests against measurement (in arXiv:1505.05245 and arXiv:2007.11150), r²SCAN put the d states of Zn and Cd 1.6 to 3.2 eV too high.", "Energies are from the Fermi level, and states are counted down to −12 eV, or −17 for Er 5d and Zn 3d. A shell may have gaps between its marks, so its centre is a mean and needn't be a level. Weight in a distant band can pull a mark far out, and the centre too.", "Densities of states are of both spins, and are converged to about 5%, except beside narrow peaks and in dips. Those at the Fermi level are averaged over about 0.1 eV, so beside a steep edge they take in its tail.", "The rest of the states lies in shells that aren't named, such as most elements' outer s, or in no orbital, as between the atoms. Most metals' empty p shells aren't projected on, so their neighbours' counts and shares take in part of that weight.", "The d shell of Er is wide enough to take in part of the neighbours' states, so its weight in the filled states and at the Fermi level can be too high.", "The remaining notes are on the crystal's structure and ground state.", "A real form can lie above another if it is made at high pressure or temperature. DFT can also misrank two forms, as r²SCAN puts rutile above anatase, and hcp Co above bcc.", "Er is calculated as trivalent, with its 4f electrons held in the core, so their moment and levels are left out. Its PAW file is pslibrary's, regenerated with an added f projector that was set by agreement with VASP."], "caution": "The crystal's structure or ground state is in some doubt; see the notes after the results.", "structure": {"cell": {"a": 7.196, "c": 3.794}, "sites": [["Er", "3f", 0.4044, 0, 0], ["Pd", "1a", 0, 0, 0], ["Pd", "2d", "1/3", "2/3", 0.5], ["Zn", "3g", 0.7481, 0, 0.5]], "relaxed_in": "r²SCAN", "starting_structure": "a calculated one from the Materials Project"}, "values": {"filled_shells": {"Er 5d": {"electrons_per_atom": 2.2, "centre_eV": -2.51, "lower_mark_eV": -5.4, "upper_mark_eV": -0.3}, "Pd 4d": {"electrons_per_atom": 9.4, "centre_eV": -3.64, "lower_mark_eV": -4.6, "upper_mark_eV": -2.7}, "Zn 3d": {"electrons_per_atom": 10.0, "centre_eV": -7.33, "lower_mark_eV": -7.5, "upper_mark_eV": -7.1}}, "states_at_the_fermi_level_per_eV_per_atom": 0.67, "mean_states_per_eV_per_atom_in_ranges_from_the_fermi_level": {"−1.5 to 0 eV": 0.4, "−0.3 to 0 eV": 0.55, "0 to 0.3 eV": 0.63, "0 to 1.5 eV": 0.54}, "shares_at_the_fermi_level_percent": {"Er 5d": 55, "Pd 4d": 8, "the rest": 37}, "states_at_the_fermi_level_per_eV_per_atom_of_its_element": {"Er 5d": 1.11, "Pd 4d": 0.15, "Zn 3d": 0.008}}, "ground_state": {"method": "r²SCAN", "program": "our DFT code", "energy_above_hull_meV_per_atom": 14, "magnetic_order_without_4f_moments": "none"}, "notes_on_the_results": {"notes": ["Within 1.5 eV of the Fermi level the density of states, per eV and atom and averaged over about 0.1 eV, is highest (0.76) at +0.70 eV. It stays above half of that from −0.68 to +1.38 eV. Within 1.5 eV of the Fermi level it is lowest (0.18) at −1.05 eV.", "The remaining notes are on the crystal's structure and ground state.", "The crystal lies 14 meV per atom above another structure of this formula, one built by analogy with a form of ErPtZn, in space group Pnma."]}, "run_times": {"this_property": ["Our DFT code, r²SCAN single point with density of states (9 atoms, 324 k-points, 2,057-point k-mesh for the density of states): 27 s on 16 vCPUs (AMD EPYC)."]}}